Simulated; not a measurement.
{"formula": "Rb3NiH5", "space_group": "P4/mbm", "property": "spin–orbit splittings at the band edges", "method": {"name": "r²SCAN with spin–orbit coupling", "program": "dft", "known_error": "In our tests on 11 semiconductors with no atom heavier than tellurium, r²SCAN's split-off energies were typically 5% under the measured ones (in Carrier and Wei, arXiv:cond-mat/0403409), while its gaps are usually too narrow, and its spin splittings have had only one test against measurement (Sakano et al., arXiv:1205.3005)."}, "notes": ["The bands, and so the gap, were made self-consistent with spin–orbit coupling, with no atom moved.", "The crystal has an inversion, which with time reversal keeps every level twofold, so no band's spins are split.", "Coordinates of k are in the reciprocal axes of the conventional cell.", "The remaining notes are on the crystal's structure and ground state.", "The gap in r²SCAN is typically 20 to 30% too narrow, by our tests."], "values": {"r²SCAN_gap_without_the_coupling_eV": 2.26, "r²SCAN_gap_with_the_coupling_eV": 2.24, "valence_top_at": "A", "conduction_bottom_at": "near k = (0.33, 0.33, 0)", "valence_spin_splitting_meV": 0, "valence_spin_splitting_coefficient_α_eV_Å": 0, "conduction_spin_splitting_meV": 0, "conduction_spin_splitting_coefficient_α_eV_Å": 0}, "structure": {"cell": {"a": 7.627, "c": 5.885}, "sites": [["Rb", "2a", 0, 0, 0], ["Rb", "4h", 0.1826, 0.6826, 0.5], ["Ni", "2d", 0, 0.5, 0], ["H", "2b", 0, 0, 0.5], ["H", "8k", 0.399, 0.899, 0.1821]], "relaxed_in": "r²SCAN", "starting_structure": "a guess, made by putting other elements into another crystal's structure, and relaxing or resizing it with learned potentials"}, "ground_state": {"method": "r²SCAN", "program": "dft", "energy_above_hull_meV_per_atom": 17, "magnetic_order": "none"}, "notes_on_the_results": {"notes": ["Without the coupling, neither edge is a threefold level that lies clear of the other bands, so no split-off energy is given."]}, "run_times": {"this_property": ["r²SCAN+SOC single point with band energies (18 atoms, 36 k-points, with a search for the band edges over many further k-points): 7 s on 16 vCPUs (AMD EPYC)."]}}